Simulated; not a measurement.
{"formula": "Sc2Pt4GaGe", "space_group": "Amm2", "property": "electric field gradients and quadrupole couplings", "method": {"name": "r²SCAN", "program": "dft", "known_error": "These runs use's own PAW data, which differ from the ground state's."}, "notes": ["The gradients are for atoms at rest. Vzz is the tensor's principal value of largest size. A coupling is the size of eQVzz/h, for the isotope's tabulated quadrupole moment Q (Stone, IAEA, INDC(NDS)-0833, 2021). A site's number counts its element's sites in the structure's order.", "Spin–orbit coupling is left out, which can move the gradients at and beside Pt. In our tests it moved some heavy elements' by next to nothing, and Bi's in Bi₂Se₃ by over half."], "caution": "Some of these results are doubtful; see the notes after them.", "structure": {"cell": {"a": 7.178, "b": 3.531, "c": 10.458}, "sites": [["Sc", "2a", 0, 0, 0], ["Sc", "2b", 0.5, 0, 0.0726], ["Pt", "4c", 0.2022, 0, 0.6658], ["Pt", "4c", 0.2994, 0, 0.4075], ["Ga", "2a", 0, 0, 0.2788], ["Ge", "2b", 0.5, 0, 0.7942]], "relaxed_in": "r²SCAN", "starting_structure": "a calculated one from the Open Quantum Materials Database"}, "values": {"sites": {"Sc1": {"Vzz_1e21_V_per_m2": 2.28, "asymmetry": 0.3, "isotope": "45Sc", "quadrupole_coupling_size_MHz": 12.1, "highest_NQR_line_MHz": 2.58}, "Sc2": {"Vzz_1e21_V_per_m2": 2.5, "asymmetry": 0.04, "isotope": "45Sc", "quadrupole_coupling_size_MHz": 13.3, "highest_NQR_line_MHz": 2.85}, "Pt1": {"Vzz_1e21_V_per_m2": 22.5, "asymmetry": 0.8, "Vzz_axis": "along b"}, "Pt2": {"Vzz_1e21_V_per_m2": 22.5, "asymmetry": 0.64, "Vzz_axis": "along b"}, "Ga": {"Vzz_1e21_V_per_m2": -4.35, "asymmetry": 0.76, "isotope": "69Ga", "quadrupole_coupling_size_MHz": 18.0, "highest_NQR_line_MHz": 9.82}, "Ge": {"Vzz_1e21_V_per_m2": 6.41, "asymmetry": 0.5, "isotope": "73Ge", "quadrupole_coupling_size_MHz": 30.4, "highest_NQR_line_MHz": 4.96}}}, "ground_state": {"method": "r²SCAN", "program": "dft", "energy_above_hull_meV_per_atom": 5, "magnetic_order": "none"}, "notes_on_the_results": {"notes": ["By Löwdin's projections in the DFT code, Pt1's d orbitals hold 9.01 electrons, and dxy + dx²−y² − (dxz + dyz)/2 − dz² is −0.08, with z along the axis of Vzz; Pt2's d orbitals hold 9.01 electrons, and dxy + dx²−y² − (dxz + dyz)/2 − dz² is −0.04, with z along the axis of Vzz. These counts move charge from anions to cations, so they compare only between sites with like neighbours, and to about 0.03 electron. A positive imbalance makes Vzz more positive, but uneven p orbitals, which aren't counted, often outweigh it.", "The gradient at Pt1 and Pt2 is what is left of large parts that cancel.", "At Sc1, Sc2, Ga and Ge, a coarser mesh of k-points may change the gradient by up to a quarter, or by 0.04 × 10²¹ V/m² where it is small.", "We haven't compared a gradient at Pt1 and Pt2 with measurement, so the known error doesn't cover it."]}, "run_times": {"this_property": ["r²SCAN single point with electric field gradients (8 atoms, 3,024 k-points): 1.8 min on 4 vCPUs (Intel Xeon).", "r²SCAN single point with electric field gradients on a coarser k-mesh as a check (8 atoms, 1,296 k-points): 44 s on 4 vCPUs (Intel Xeon).", "r²SCAN single point (8 atoms, 750 k-points): 58 s on 4 vCPUs (AMD EPYC).", "Together these used 14 vCPU-minutes."]}}